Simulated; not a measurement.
{"formula": "Hf4CoAg", "space_group": "P4/mmm", "property": "Bader charges", "method": {"name": "r²SCAN, with Bader's analysis of the density", "program": "our DFT code", "known_error": "In our tests on over 100 crystals, our DFT code's and VASP's mean charges of an element differed by 0.01 e in the median, and by about 0.3 e at most, in perchlorates, where our DFT code's match a calculation with all the electrons."}, "notes": ["Sites are numbered by element in the order of the structure's list, and are given only where an element's atoms differ by 0.05 e or more.", "A Bader charge is not an oxidation state: in a salt it's usually smaller, and in an alloy it also counts how the atoms share the space.", "Our own script averages the atoms' charges, and gives any maximum of the density on a bond between two like atoms of a non-metal or metalloid to those atoms.", "Electrons between the atoms, as in an electride, count as an atom's unless the density has a maximum there.", "The values leave out spin–orbit coupling.", "The remaining notes are on the crystal's structure and ground state.", "r²SCAN puts the magnetic metals Cr, Fe and Co too low in energy beside many of their compounds, so one that has been made can seem unstable, most of all where that element is among its competing phases.", "r²SCAN can give a metal moments that are too large, or that the real one lacks, and can choose the wrong order."], "caution": "The crystal's structure or ground state is in some doubt; see the notes after the results.", "structure": {"cell": {"a": 3.176, "c": 11.377}, "sites": [["Hf", "2g", 0, 0, 0.3241], ["Hf", "2h", 0.5, 0.5, 0.1413], ["Co", "1a", 0, 0, 0], ["Ag", "1d", 0.5, 0.5, 0.5]], "relaxed_in": "r²SCAN", "starting_structure": "a calculated one, made by putting other elements into a structure from the Materials Project or the Crystallography Open Database and relaxing it with the learned potential PET-OMat"}, "values": {"mean_charges_e": {"Hf": 0.61, "Co": -1.33, "Ag": -1.11}, "charges_of_unlike_sites_e": {"Hf1": 0.36, "Hf2": 0.86}, "mean_basin_volumes_Å3": {"Hf": 18.4, "Co": 18.4, "Ag": 23.0}}, "ground_state": {"method": "r²SCAN", "program": "our DFT code", "energy_above_hull_meV_per_atom": 22, "magnetic_order": "antiferromagnetic", "kind_of_order_is_decided_in_this_method": false}, "notes_on_the_results": {"notes": ["The remaining notes are on the crystal's structure and ground state.", "The magnetic order is undecided, since the lowest states are too close to rank with confidence."]}, "run_times": {"this_property": ["Our DFT code, r²SCAN single point with Bader charges (12 atoms, 484 k-points, spin-polarised): 51 s on 16 vCPUs (AMD EPYC)."]}}